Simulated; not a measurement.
{"formula": "MnO2", "space_group": "P4_2/m", "property": "magnetocrystalline anisotropy and orbital moments", "method": {"name": "r²SCAN with spin–orbit coupling, in the projected form, by second variation, without the spins' canting", "program": "dft", "known_error": "On insulators with first-row d³ or high-spin d⁵ ions in our tests, it missed the measured anisotropy by up to 0.35 meV per magnetic atom. On eight of those in the DFT code, second variation missed by up to 0.13 meV, which was half of that crystal's measured value, and gave the wrong sign for one with a tiny anisotropy. r²SCAN has no unique form for spins that can tilt. On 60 random magnets with small cells, in the DFT code but with older PAW data and coarser k-meshes, the spin–orbit part in its multicollinear form, which we trust less, differed from the projected form's by a median of 21%, and had the other sign for 6."}, "notes": ["The anisotropy is for 0 K, and includes the dipolar energy. We haven't tested the orbital moments against measurements.", "The remaining notes are on the crystal's structure and ground state.", "In our tests on oxides, the gap in r²SCAN with a U missed measured ones by 0.5 eV on average, and was about as often too wide as too narrow.", "r²SCAN+U can choose the wrong magnetic order, or give one to a crystal that really has none."], "caution": "Some of these results are doubtful; see the notes after them.", "values": {"anisotropy_constant_MJ_per_m3": -0.058, "anisotropy_energy_meV_per_magnetic_atom": -0.015, "easy_plane_at_right_angles_to": "c", "direction_is_clear_of_the_known_error": false, "orbital_moments_μB": {"spins along c": {"Mn1": -0.011, "Mn2": -0.012}, "spins along a": {"Mn1": -0.012, "Mn2": -0.014}}}, "structure": {"cell": {"a": 9.344, "c": 2.864}, "sites": [["Mn", "2c", 0, 0.5, 0], ["Mn", "4j", 0.2341, 0.0175, 0], ["O", "4j", 0.0842, 0.1525, 0], ["O", "4j", 0.1121, 0.6703, 0], ["O", "4j", 0.4049, 0.9051, 0]], "relaxed_in": "r²SCAN+U (U = 1.7 eV on Mn)", "starting_structure": "a calculated one from the Materials Project"}, "ground_state": {"method": "r²SCAN+U", "program": "dft", "energy_above_hull_meV_per_atom": 27, "magnetic_order": "antiferromagnetic"}, "notes_on_the_results": {"notes": ["In the calculated order, spins are parallel out to 2.87 Å, and opposed in all of the Mn2–Mn2 pairs at 3.42 Å and in none at 4.39 Å. An element's sites are numbered as they come in the structure. The real crystal's pattern can be another.", "Spin–orbit coupling is added to the collinear state by second variation. In r²SCAN the spin moments within atomic spheres are Mn1 ±2.58, Mn2 ±2.48, O1 ±0.04 μB. This calculation leaves out the U, so its moments and gap differ from the ground state's. Without spin–orbit coupling, and on a rough k-mesh, the gap is about 1.6 eV.", "The spins come out lying in the plane at right angles to c. Along c they cost 0.0151 meV per magnetic atom more, so K = −0.058 MJ/m³, to within about 0.001 from the k-points and their smearing. K is less than semilocal functionals usually miss by in an insulator, so which direction is easier isn't settled.", "In meV per magnetic atom, the energy along a less that along c is made of −0.090 from spin–orbit coupling in second variation and +0.075 from the dipolar fields between the atoms (without a sample's shape). Half the change in each element's spin–orbit energy is Mn −0.087, O −0.003. That splits what two elements cause together equally between them, and would add up to the first part if second order were exact.", "Orbital moments are means over a site's atoms, projected on orthogonalised (Löwdin) atomic orbitals, in second variation, and positive where parallel to the atom's spin.", "The dipolar part is summed over the spin density of the run without spin–orbit coupling. It leaves out each atom's field on itself, taking an atom to be all the points that lie nearest to it. With touching spheres as the atoms, it would be +0.070 meV per magnetic atom, in place of +0.075.", "In its projected form, r²SCAN sees the spin density only along the direction that is being tested, so a tilt of the spins away from that direction has no exchange field. Symmetry lets the spins cant when they lie along some of these directions. The projected form leaves out the energy of that canting, which can exceed the whole anisotropy, and reverse its sign. Second variation in the multicollinear form, which includes canting but can also give an ion a false anisotropy, above all one of spin ½, would make the whole energy along a less that along c −0.0219 meV per magnetic atom, in place of −0.0151.", "The finest k-mesh has 576 points, with a smearing of 0.05 eV. The directions are compared by their free energies at that smearing. The PAW data and the cutoff, of 594 eV, are the defaults of the DFT code.", "The remaining notes are on the crystal's structure and ground state.", "The crystal lies 27 meV per atom above another structure of this formula, a measured one (COD 1514234) in space group P4_2/mnm."]}, "run_times": {"this_property": ["r²SCAN single point (18 atoms, 72 k-points, spin-polarised): 47 s on 4 vCPUs (Intel Xeon).", "NumPy and SciPy, dipolar sum over the spin density: 23 s on 4 vCPUs (Intel Xeon).", "r²SCAN single point with force-theorem magnetic anisotropy, continued from the converged state, 2 runs (18 atoms, 72 k-points, 576-point k-mesh for the non-self-consistent bands, spin-polarised): 9.5 to 15 min each on 4 vCPUs (Intel Xeon).", "Together these used 1.7 vCPU-hours."]}}